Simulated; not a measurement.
{"formula": "SrPd2S4", "space_group": "P2_1/m", "property": "large polarons", "method": {"name": "r²SCAN, by Fröhlich's model and Feynman's solution of it, from the band masses, the Born charges and the vibrations at Γ", "program": "dft", "known_error": "In our tests on six simple semiconductors and halides, the electrons' coupling lay within 20% of the value that follows from measurements in five (listed by Devreese, arXiv:cond-mat/0004497) and was half of it in CuCl (whose measured phonon we took from memory), and holes, edges of d or f bands and compounds of Pb, Bi or Po weren't tested."}, "notes": ["Masses are in electron masses, at the polar phonons' energy from each band edge, and α is the Fröhlich coupling. The model leaves out short-range forces, which can trap a carrier whatever its α.", "Here k is in the reciprocal vectors of the cell that is given."], "caution": "Some of these results are doubtful; see the notes after them.", "structure": {"cell": {"a": 6.554, "b": 6.784, "c": 7.04, "beta": 108.08}, "sites": [["Sr", "2e", 0.3024, 0.25, 0.5035], ["Pd", "2a", 0, 0, 0], ["Pd", "2e", 0.522, 0.25, 0.0105], ["S", "2e", 0.0361, 0.25, 0.7827], ["S", "2e", 0.8091, 0.25, 0.4994], ["S", "4f", 0.3701, 0.0083, 0.1585]], "relaxed_in": "r²SCAN", "starting_structure": "a calculated one from the Open Quantum Materials Database"}, "values": {"electron_frohlich_coupling": 1.45, "electron_polaron_binding_meV": 21, "electron_polaron_mass_m_e": 0.97, "hole_frohlich_coupling": 2.09, "hole_polaron_binding_meV": 30, "hole_polaron_mass_m_e": 2.2, "mean_longitudinal_polar_phonon_meV": 14}, "ground_state": {"method": "r²SCAN", "program": "dft", "energy_above_hull_meV_per_atom": 38, "magnetic_order": "none"}, "notes_on_the_results": {"notes": ["ε∞ is 9.23 and ε₀ is 18.0, and 1/ε∞ − 1/ε₀, as a mean over directions, is 0.0516. The longitudinal polar modes that screen most lie between 8 and 33 meV. One mean stands for them only roughly.", "Electrons, at the zone-boundary point k = (0.5, 0, −0.5): the conductivity mass is 0.73, and α uses ⟨√m⟩² = 0.77. Summed over the polar modes, α is 1.45, and with a mean phonon of 14 meV the length √(ħ/2mω) is 18.8 Å. The polaron is bound by 20.8 meV, and its mass is 0.97.", "Holes, at a point near k = (0.25, 0.27, 0.15): the conductivity mass is 1.4, and α uses ⟨√m⟩² = 1.6. Summed over the polar modes, α is 2.09, and with a mean phonon of 14 meV the length √(ħ/2mω) is 13.3 Å. The polaron is bound by 29.7 meV, and its mass is 2.2. With the band's anisotropy, the coupling is taken to add to the polaron's mass as α = 2.36 would in a round band. By direction and band, the masses run from about 0.86 to 4.3 or more, so one mass stands for them only roughly.", "With so narrow a calculated gap, ε∞ and a light band's mass can be far off, and the polarons' values with them.", "The remaining notes are on the crystal's structure and ground state.", "At its size, the gap in r²SCAN is typically 20 to 40% too narrow, by our tests, and can be under half the real one."]}, "run_times": {"this_property": ["r²SCAN DFPT Γ-point phonons, permittivity and Born charges with their ground state (14 atoms, 80 k-points, further k-points of its own for the field's response): 51 s on 16 vCPUs (AMD EPYC).", "r²SCAN single point with band energies, 2 runs (14 atoms, 36 k-points): 10 s (bands at 105 k-points) and 26 s (bands at 393 k-points) on 16 vCPUs.", "r²SCAN single point with band energies (14 atoms, 36 k-points, bands at 1 k-point): 9 s on 4 vCPUs (AMD EPYC).", "Together these used 24 vCPU-minutes."]}}